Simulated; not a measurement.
{"formula": "La3YCo2", "space_group": "C2/m", "property": "a calculation that gave no result", "of": {"calculation": "the spins' linear response", "settings": {"transition": "Curie", "functional": "r2SCAN"}}, "method": {"name": "the spins' linear response, for the crystal as relaxed in r²SCAN", "program": "dft"}, "notes": ["The remaining notes are on the crystal's structure and ground state.", "r²SCAN puts the magnetic metals Cr, Fe and Co too low in energy beside many of their compounds, so one that has been made can seem unstable, most of all where that element is among its competing phases."], "caution": "The crystal's structure or ground state is in some doubt; see the notes after the results.", "structure": {"cell": {"a": 16.911, "b": 4.034, "c": 12.114, "beta": 123.64}, "sites": [["La", "4i", 0.0483, 0, 0.2017], ["La", "4i", 0.1888, 0, 0.5601], ["La", "4i", 0.3035, 0, 0.9343], ["Y", "4i", 0.4319, 0, 0.3193], ["Co", "4i", 0.1353, 0, 0.8631], ["Co", "4i", 0.3819, 0, 0.6095]], "relaxed_in": "r²SCAN", "starting_structure": "a calculated one from the Alexandria database"}, "ground_state": {"method": "r²SCAN", "program": "dft", "energy_above_hull_meV_per_atom": 123, "magnetic_order": "ferromagnetic", "kind_of_order_is_decided_in_this_method": false}, "notes_on_the_results": {"notes": ["The calculation in r²SCAN gave no ordering temperature. The response couldn't be completed, as happens where a moment dies on the finer mesh or the state is unstable, so there are no values.", "The remaining notes are on the crystal's structure and ground state.", "The magnetic order is undecided, since the lowest states are too close to rank with confidence. DFT often gives a metal weak moments that the real one lacks, so this one's may not be real."]}, "run_times": {"this_calculation": ["r²SCAN single point (12 atoms, 54 k-points, spin-polarised, light settings): 60 s on 4 vCPUs (AMD EPYC).", "r²SCAN single point with exchange couplings, stopped by an error (12 atoms, 288 k-points, spin-polarised): 5.5 min on 16 vCPUs (AMD EPYC).", "Together these used 92 vCPU-minutes."]}}